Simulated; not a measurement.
{"formula": "CsBiCuF6", "space_group": "P1", "property": "orbital make-up of the electronic states", "method": {"name": "r²SCAN+U (U = 3 eV on Cu), with Löwdin's projections of the states", "program": "our DFT code", "known_error": "In our tests on eleven compounds of Cr to Ni, VASP's U, which acts on other orbitals than our DFT code's, gave the d states 1 to 9 points more of the valence edge, in one made the lowest empty state another band's, and moved the d states' centre up by up to 0.4 eV and the anion's p down by up to 0.6 in the five where those were compared, while another choice of orbitals often changes a share by 10 to 60% of itself."}, "notes": ["Our DFT code projects the states on free atoms' orbitals, made orthogonal by Löwdin's method, and our own script averages over energy, so counts and shares are approximate.", "A shell's centre is the mean energy of the middle 80% of its filled states, over all its element's atoms, and its marks are the means around their 10% and 90% points. Its count includes its share of the bonds, so a formally empty shell has one too.", "What a shell has below the lowest energy that is counted, as in the 2s bands of N, O and F, is left out, so its count can be short.", "Energies are from the valence-band top, and states are counted down to −12 eV, or −17 for Cs 5p and Bi 6s. A shell may have gaps between its marks, so its centre is a mean and needn't be a level. Weight in a distant band can pull a mark far out, and the centre too.", "The U lowers the filled states of the shell that it acts on and raises the empty ones, so these figures depend on its size.", "The shares of the highest filled and the lowest empty state are means over any states that are degenerate with them. Those within 0.3 eV can differ, since a flatter band nearby can outweigh that state.", "The rest of the states lies in shells that aren't named, such as most elements' outer s, or in no orbital, as between the atoms. Most metals' empty p shells aren't projected on, so their neighbours' counts and shares take in part of that weight.", "The empty d shell of Cs isn't projected on, so the other atoms' shares take in part of that weight.", "These states are calculated without spin–orbit coupling, which would split Bi 6p and Cs 5p.", "The remaining notes are on the crystal's structure and ground state.", "In our tests on five chlorides and bromides, the gap in r²SCAN with a U was up to 1.5 eV too narrow. We have tested no fluoride, whose gap may be several eV too narrow.", "r²SCAN+U can choose the wrong magnetic order, or give one to a crystal that really has none.", "Where Cu is beyond divalent, the gap and the moments can be false: r²SCAN with a U gave both to LaCuO₃, whose films are paramagnetic metals (Wang et al., arXiv:2504.07369, 2025)."], "caution": "The crystal's structure or ground state is in some doubt; see the notes after the results.", "values": {"filled_shells": {"Cs 5p": {"electrons_per_atom": 6.0, "centre_eV": -5.16, "lower_mark_eV": -5.4, "upper_mark_eV": -3.7}, "Bi 6s": {"electrons_per_atom": 1.8, "centre_eV": -7.18, "lower_mark_eV": -8.8, "upper_mark_eV": -0.2}, "Bi 6p": {"electrons_per_atom": 1.0, "centre_eV": -3.53, "lower_mark_eV": -4.7, "upper_mark_eV": -1.4}, "Cu 3d": {"electrons_per_atom": 9.1, "centre_eV": -2.56, "lower_mark_eV": -4.8, "upper_mark_eV": -0.6}, "F 2p": {"electrons_per_atom": 5.7, "centre_eV": -2.47, "lower_mark_eV": -4.4, "upper_mark_eV": -1.0}}, "shares_within_0.3_eV_of_the_valence_band_top_percent": {"F 2p": 60, "Cu 3d": 25, "Bi 6s": 11, "Bi 6p": 2, "the rest": 2}, "shares_within_0.3_eV_of_the_conduction_band_bottom_percent": {"Cu 3d": 76, "F 2p": 19, "Bi 6p": 1, "the rest": 3}, "shares_of_the_highest_filled_state_percent": {"F 2p": 62, "Cu 3d": 21, "Bi 6s": 14, "Bi 6p": 1, "the rest": 2}, "shares_of_the_lowest_empty_state_percent": {"Cu 3d": 76, "F 2p": 17, "Bi 6p": 3, "the rest": 4}, "other_spins_edge_below_the_valence_band_top_eV": 0.07, "other_spins_edge_above_the_conduction_band_bottom_eV": 2.08, "top_and_bottom_have_opposite_spins": false}, "structure": {"cell": {"a": 5.469, "b": 5.76, "c": 6.074, "alpha": 89.66, "beta": 88.41, "gamma": 66.72}, "sites": [["Cs", "1a", 0, 0, 0], ["Bi", "1a", 0.6814, 0.6549, 0.4952], ["Cu", "1a", 0.3206, 0.3022, 0.4398], ["F", "1a", 0.0369, 0.2566, 0.5915], ["F", "1a", 0.0482, 0.5177, 0.2478], ["F", "1a", 0.3044, 0.6564, 0.6225], ["F", "1a", 0.5039, 0.9039, 0.2337], ["F", "1a", 0.5721, 0.0706, 0.632], ["F", "1a", 0.5898, 0.3896, 0.2877]], "relaxed_in": "r²SCAN+U (U = 3 eV on Cu)", "starting_structure": "a calculated one from the Alexandria database"}, "ground_state": {"method": "r²SCAN+U", "program": "our DFT code", "energy_above_hull_meV_per_atom": 62, "magnetic_order": "ferromagnetic", "kind_of_order_is_decided_in_this_method": false}, "notes_on_the_results": {"notes": ["The highest energy at which Cs 5p holds most of the states is −5.01 eV, and the next band begins 0.25 eV above that.", "The remaining notes are on the crystal's structure and ground state.", "The magnetic order is undecided, since the lowest states are too close to rank with confidence.", "The gap depends on the order: in r²SCAN+U and on the same k-points, another state, with opposed spins and no net moment, has a gap that is 0.09 eV wider.", "The electrons with a U may settle in several states, and this is the lowest that a search found in this cell."]}, "run_times": {"this_property": ["Our DFT code, r²SCAN+U single point with density of states (9 atoms, 100 k-points, 1,089-point k-mesh for the density of states, spin-polarised): 2.9 min on 16 vCPUs (Intel Xeon)."]}}